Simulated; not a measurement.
{"formula": "BaYPt10", "space_group": "Pmmm", "property": "optical response and colour of a metal", "method": {"name": "r²SCAN", "program": "dft", "known_error": "In our tests on 21 metals, its reflectance near 633 nm missed the measured one by 4 percentage points in the median, but by 19 to 28 in copper, TiN and AuAl₂, and in an earlier test by 38 in VN."}, "notes": ["The spectrum is that of independent particles, without local fields or spin–orbit coupling. The free electrons' damping isn't calculated, but taken as 0.1 eV. The transitions between bands are smeared by 0.1 eV, and their lifetimes, which would smooth peaks and dips, are left out.", "A reflectance is a flat surface's at normal incidence, and the colour is that of its mirror reflection in daylight. They and ε are means over polarisations. The film is free-standing and has that mean ε, and the sunlight is AM1.5G. The sphere is far smaller than the wavelength, and a value for a range is a mean over photon energy.", "The lowest plasmon is taken as the first energy at which ε₁ rises through zero with an ε₂ under 2, or under 5 if that zero is sharp. The strongest peak of energy loss can lie far higher. Over 8 eV ε₁ often grazes zero, so the plasmon can be many eV wide, and another zero could have counted. Its energy hasn't been tested against measurement."], "structure": {"cell": {"a": 4.386, "b": 5.431, "c": 9.427}, "sites": [["Ba", "1a", 0, 0, 0], ["Y", "1g", 0, 0.5, 0.5], ["Pt", "1d", 0.5, 0, 0.5], ["Pt", "1f", 0.5, 0.5, 0], ["Pt", "2q", 0, 0, 0.3415], ["Pt", "2r", 0, 0.5, 0.1791], ["Pt", "4v", 0.5, 0.2539, 0.2585]], "relaxed_in": "r²SCAN", "starting_structure": "a calculated one from the Alexandria database"}, "values": {"unscreened_plasma_energy_of_free_electrons_eV": 4.71, "least_unscreened_plasma_energy_over_polarisations_eV": 4.05, "polarisation_of_plasmon_and_onset": "along a", "lowest_plasmon_eV": 22.79, "interband_onset_eV": null, "reflectance_percent": {"450 nm": 59, "550 nm": 64, "633 nm": 65, "650 nm": 65}, "permittivity_at_633_nm": {"ε1": -9.2, "ε2": 24}, "interband_ε2": {"0.5 eV": 78, "0.75 eV": 50, "1 eV": 47, "1.25 eV": 38, "1.5 eV": 30, "2 eV": 23, "3 eV": 12, "5 eV": 6.3}, "plasmonic_quality_−ε1/ε2_at_633_nm": 0.39, "colour_CIELAB": {"L*": 84, "a*": -1, "b*": 4, "C*": 4}, "sunlight_absorbed_by_an_opaque_piece_percent": 34, "daylight_through_a_10_nm_film_percent": 21, "width_of_hyperbolic_range_eV": 0.0, "absorption_of_a_small_sphere_in_water_um2_per_um3": {"400 to 700 nm": 15, "700 to 1350 nm": 4.1}, "mean_interband_ε2_from_800_to_2500_nm": 46}, "ground_state": {"method": "r²SCAN", "program": "dft", "energy_above_hull_meV_per_atom": 2, "magnetic_order": "none"}, "notes_on_the_results": {"notes": ["The free electrons' plasma energy is 4.71 eV (5.7 along a, 4.2 along b and 4.1 along c). The plasmon is given for light polarised along a, where the crystal conducts best. That polarisation's ε₁ first rises through zero at 6.41 eV, but with an ε₂ of 3.1 that is too damped to count as a plasmon. With such a loss a zero counts only if its width is under a fifth of its energy, and this one's width is 2.40 eV. The lowest zero that is sharp, or has little loss, is the plasmon at 22.79 eV.", "For light polarised along a, the ε₂ of the transitions between bands is already over 1 at 0.3 eV, the lowest energy that is looked at, so no onset is given. A clear window, in which it stays under 1 just above the plasmon, is looked for only where the plasmon lies under 5 eV.", "At 633 nm, by axis, ε is −21 + 23i along a, −4.1 + 23i along b and −2.9 + 24i along c. Depending on the polarisation, it reflects 75% along a, 60% along b and 59% along c, a contrast of 16 points.", "The absorption of a small sphere of it in water has no strong, clear peak between 0.5 and 5 eV, but rises to 85 μm² per μm³ by 5 eV. The sphere's plasmon needs ε₁ near −3.5 and a small ε₂.", "From 6.98 eV to 7.62 eV, ε₁ is negative for one polarisation and positive for another, and that is the widest of several such stretches. But to count as hyperbolic it has to be larger in size than ε₂ in both, and no such range is 0.05 eV wide. Within that stretch it comes nearest at 7.16 eV, where ε is 0.55 + 3.3i along a, −0.31 + 4.2i along b and 0.36 + 4.0i along c."]}, "run_times": {"this_property": ["r²SCAN single point with independent-particle optics (12 atoms, 280 k-points, 140-point k-mesh for the optics, 228 bands, k·p interpolation between the k-points): 3.8 min on 4 vCPUs (AMD EPYC)."]}}